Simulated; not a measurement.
{"formula": "La3Ni2Ge4", "space_group": "C2/m", "property": "optical response and colour of a metal", "method": {"name": "r²SCAN", "program": "dft", "known_error": "In our tests on 21 metals, its reflectance near 633 nm missed the measured one by 4 percentage points in the median, but by 19 to 28 in copper, TiN and AuAl₂, and in an earlier test by 38 in VN."}, "notes": ["The spectrum is that of independent particles, without local fields or spin–orbit coupling. The free electrons' damping isn't calculated, but taken as 0.1 eV. The transitions between bands are smeared by 0.1 eV, and their lifetimes, which would smooth peaks and dips, are left out.", "A reflectance is a flat surface's at normal incidence, and the colour is that of its mirror reflection in daylight. They and ε are means over polarisations. The film is free-standing and has that mean ε, and the sunlight is AM1.5G. The sphere is far smaller than the wavelength, and a value for a range is a mean over photon energy. The dip is the lowest clear local minimum from 390 to 750 nm, and its place is only rough.", "r²SCAN misplaces the f levels of La, so the transitions from or to them are unreliable.", "The lowest plasmon is taken as the first energy at which ε₁ rises through zero with an ε₂ under 2, or under 5 if that zero is sharp. The strongest peak of energy loss can lie far higher. Over 8 eV ε₁ often grazes zero, so the plasmon can be many eV wide, and another zero could have counted. Its energy hasn't been tested against measurement."], "values": {"unscreened_plasma_energy_of_free_electrons_eV": 2.46, "least_unscreened_plasma_energy_over_polarisations_eV": 1.66, "polarisation_of_plasmon_and_onset": "in the direction in which the crystal conducts best", "lowest_plasmon_eV": 13.65, "interband_onset_eV": null, "reflectance_percent": {"450 nm": 44, "550 nm": 42, "633 nm": 40, "650 nm": 40}, "permittivity_at_633_nm": {"ε1": 5.9, "ε2": 12}, "dip_in_reflectance": {"wavelength_nm": 650, "reflectance_percent": 40}, "interband_ε2": {"0.5 eV": 42, "0.75 eV": 40, "1 eV": 30, "1.25 eV": 17, "1.5 eV": 15, "2 eV": 13, "3 eV": 12, "5 eV": 9.9}, "colour_CIELAB": {"L*": 71, "a*": 0, "b*": -2, "C*": 2}, "sunlight_absorbed_by_an_opaque_piece_percent": 52, "daylight_through_a_10_nm_film_percent": 32, "width_of_hyperbolic_range_eV": 0.0, "absorption_of_a_small_sphere_in_water_um2_per_um3": {"400 to 700 nm": 15, "700 to 1350 nm": 7.4}, "mean_interband_ε2_from_800_to_2500_nm": 28}, "structure": {"cell": {"a": 11.349, "b": 4.204, "c": 8.423, "beta": 98.76}, "sites": [["La", "2a", 0, 0, 0], ["La", "4i", 0.3391, 0, 0.3395], ["Ni", "4i", 0.394, 0, 0.7203], ["Ge", "4i", 0.0598, 0, 0.3792], ["Ge", "4i", 0.2798, 0, 0.9265]], "relaxed_in": "r²SCAN", "starting_structure": "a calculated one from the Alexandria database"}, "ground_state": {"method": "r²SCAN", "program": "dft", "energy_above_hull_meV_per_atom": 0, "magnetic_order": "none"}, "notes_on_the_results": {"notes": ["The free electrons' plasma energy is 2.46 eV (2.8 at 19° from a, 2.7 along b and 1.7 at 27° from c). The plasmon is given for light polarised in the direction in which the crystal conducts best. That polarisation's ε₁ first rises through zero at 0.75 eV, but with an ε₂ of 31 that is too damped to count as a plasmon. The lowest zero that is sharp, or has little loss, is the plasmon at 13.65 eV.", "Up to 8 eV, the mean ε₂ of the transitions between bands has a local peak of 12 at 4.6 eV. For light polarised in the direction in which the crystal conducts best, the ε₂ of the transitions between bands is already over 1 at 0.3 eV, the lowest energy that is looked at, so no onset is given. A clear window, in which it stays under 1 just above the plasmon, is looked for only where the plasmon lies under 5 eV.", "At 633 nm, depending on the polarisation, the reflectance runs from 37 to 43%, a contrast of 6 points.", "The absorption of a small sphere of it in water has no strong, clear peak between 0.5 and 5 eV, but rises to 51 μm² per μm³ by 5 eV. The sphere's plasmon needs ε₁ near −3.5 and a small ε₂.", "From 0.3 eV, the lowest energy that is looked at, to 1.71 eV, ε₁ is negative for one polarisation and positive for another, and that is the widest of several such stretches. But to count as hyperbolic it has to be larger in size than ε₂ in both, and no such range is 0.05 eV wide. Within that stretch it comes nearest at 1.15 eV, where ε is −11 + 20i along b and 5.9 + 10i at 30° from a."]}, "run_times": {"this_property": ["r²SCAN single point with independent-particle optics (9 atoms, 300 k-points, 166 bands, k·p interpolation between the k-points): 3.3 min on 4 vCPUs (AMD EPYC)."]}}